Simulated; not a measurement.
{"formula": "Ta2RhIrSn2", "space_group": "Pm", "property": "Mössbauer parameters", "of": {"nucleus": "193Ir"}, "method": {"name": "r²SCAN", "program": "dft", "known_error": "These runs use's own PAW data, which differ from the ground state's."}, "notes": ["Spin–orbit coupling is left out, which can move the gradients at and beside Ta, Ir and Sn. In our tests it moved some heavy elements' by next to nothing, and Bi's in Bi₂Se₃ by over half.", "The remaining notes are on the crystal's structure and ground state.", "In an intermetallic compound, boride, carbide or silicide of a transition metal, the gap in r²SCAN can be too wide as well as too narrow."], "values": {"sites": {"Ir1": {"isomer_shift_mm_per_s": 1.17, "quadrupole_splitting_mm_per_s": 0.17, "Vzz_1e21_V_per_m2": 1.03, "asymmetry": 0.55, "Vzz_axis": "along its bonds to Sn and Ta"}, "Ir2": {"isomer_shift_mm_per_s": 1.21, "quadrupole_splitting_mm_per_s": -0.11, "Vzz_1e21_V_per_m2": -0.7, "asymmetry": 0.38, "Vzz_axis": "at 29° to its shortest bond (to Ta)"}, "Ir3": {"isomer_shift_mm_per_s": 1.24, "quadrupole_splitting_mm_per_s": -0.09, "Vzz_1e21_V_per_m2": -0.55, "asymmetry": 0.76, "Vzz_axis": "at 47° to its shortest bond (to Ta)"}, "Ir4": {"isomer_shift_mm_per_s": 1.19, "quadrupole_splitting_mm_per_s": 0.13, "Vzz_1e21_V_per_m2": 0.77, "asymmetry": 0.64, "Vzz_axis": "along its bonds to Sn and Ta"}}, "mean_isomer_shift_mm_per_s": 1.2}, "structure": {"cell": {"a": 7.563, "b": 4.367, "c": 14.48, "beta": 100.03}, "sites": [["Ta", "1a", 0, 0, 0], ["Ta", "1a", 0.2492, 0, 0.7493], ["Ta", "1a", 0.4987, 0, 0.4987], ["Ta", "1a", 0.7495, 0, 0.2492], ["Ta", "1b", 0.0013, 0.5, 0.4998], ["Ta", "1b", 0.2507, 0.5, 0.2499], ["Ta", "1b", 0.5007, 0.5, 1], ["Ta", "1b", 0.7512, 0.5, 0.7497], ["Rh", "1a", 0.0626, 0, 0.1875], ["Rh", "1a", 0.5628, 0, 0.6868], ["Rh", "1a", 0.8124, 0, 0.4366], ["Rh", "1b", 0.563, 0.5, 0.1875], ["Ir", "1a", 0.3128, 0, 0.9373], ["Ir", "1b", 0.0624, 0.5, 0.6868], ["Ir", "1b", 0.3124, 0.5, 0.4366], ["Ir", "1b", 0.8128, 0.5, 0.9373], ["Sn", "1a", 0.1213, 0, 0.3734], ["Sn", "1a", 0.3756, 0, 0.1264], ["Sn", "1a", 0.6244, 0, 0.873], ["Sn", "1a", 0.8712, 0, 0.6229], ["Sn", "1b", 0.1256, 0.5, 0.8748], ["Sn", "1b", 0.3788, 0.5, 0.6255], ["Sn", "1b", 0.6283, 0.5, 0.3742], ["Sn", "1b", 0.876, 0.5, 0.1265]], "relaxed_in": "r²SCAN", "starting_structure": "a calculated one from the Open Quantum Materials Database"}, "ground_state": {"method": "r²SCAN", "program": "dft", "energy_above_hull_meV_per_atom": 0, "magnetic_order": "none"}, "notes_on_the_results": {"notes": ["The parameters are for atoms at rest. Velocities are for the γ ray of 73 keV. The splitting has the sign of eQVzz, for the ground level's tabulated quadrupole moment Q of +751 mb (Stone, IAEA, INDC(NDS)-0833, 2021). A site's number counts its element's sites in the structure's order.", "By Löwdin's projections in the DFT code, Ir1's d orbitals hold 8.01 electrons, and dxy + dx²−y² − (dxz + dyz)/2 − dz² is 0.00, with z along the axis of Vzz; Ir2's d orbitals hold 8.00 electrons, and dxy + dx²−y² − (dxz + dyz)/2 − dz² is 0.00, with z along the axis of Vzz; Ir4's d orbitals hold 8.00 electrons, and dxy + dx²−y² − (dxz + dyz)/2 − dz² is 0.00, with z along the axis of Vzz. These counts move charge from anions to cations, so they compare only between sites with like neighbours, and to about 0.03 electron. A positive imbalance makes Vzz more positive, but uneven p orbitals, which aren't counted, often outweigh it.", "The isomer shift is against Ir metal, from the density at the nucleus by a straight line that is fitted to the measured shifts of 7 sites. So few sites make the known error itself unsure, and five of them are complex ions, which we calculated in salts of our own choice."]}, "run_times": {"this_property": ["r²SCAN single point with electric field gradients (24 atoms, 80 k-points): 6.0 min on 4 vCPUs (Intel Xeon).", "r²SCAN single point (24 atoms, 80 k-points): 70 s on 16 vCPUs (Intel Xeon).", "Together these used 43 vCPU-minutes."]}}